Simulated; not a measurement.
{"formula": "AgGeF5", "space_group": "C2/c", "property": "orbital make-up of the electronic states", "method": {"name": "r²SCAN, with Löwdin's projections of the states", "program": "our DFT code", "known_error": "In our tests on 61 crystals, our DFT code and VASP agreed within 0.05 eV on a centre and 1 point on a share nine times in ten, but another choice of orbitals often changes a share by 10 to 60% of itself, and typically moves a centre by 0.1 eV, or by 0.3 for an early metal's d and 0.7 for a metal's p."}, "notes": ["Our DFT code projects the states on free atoms' orbitals, made orthogonal by Löwdin's method, and our own script averages over energy, so counts and shares are approximate.", "A shell's centre is the mean energy of the middle 80% of its filled states, over all its element's atoms, and its marks are the means around their 10% and 90% points. Its count includes its share of the bonds, so a formally empty shell has one too.", "What a shell has below the lowest energy that is counted, as in the 2s bands of N, O and F, is left out, so its count can be short.", "Energies are from the valence-band top, and states are counted down to −12 eV, or −17 for Ge 4s. A shell may have gaps between its marks, so its centre is a mean and needn't be a level. Weight in a distant band can pull a mark far out, and the centre too.", "The shares of the highest filled and the lowest empty state are means over any states that are degenerate with them. Those within 0.3 eV can differ, since a flatter band nearby can outweigh that state.", "The remaining notes are on the crystal's structure and ground state.", "r²SCAN puts Cu's and Ag's filled d levels too high, so such a compound's gap is typically 1 to 2 eV too narrow, and can close."], "caution": "Some of these results are doubtful; see the notes after them.", "values": {"filled_shells": {"Ag 4d": {"electrons_per_atom": 10.0, "centre_eV": -0.47, "lower_mark_eV": -1.6, "upper_mark_eV": -0.1}, "Ge 4s": {"electrons_per_atom": 0.5, "centre_eV": -9.35, "lower_mark_eV": -10.2, "upper_mark_eV": -6.8}, "Ge 4p": {"electrons_per_atom": 0.7, "centre_eV": -6.41, "lower_mark_eV": -8.6, "upper_mark_eV": -4.3}, "F 2p": {"electrons_per_atom": 5.6, "centre_eV": -4.33, "lower_mark_eV": -6.9, "upper_mark_eV": -2.9}}, "shares_within_0.3_eV_of_the_valence_band_top_percent": {"Ag 4d": 88, "F 2p": 11, "the rest": 1}, "shares_within_0.3_eV_of_the_conduction_band_bottom_percent": {"Ge 4s": 24, "F 2p": 9, "Ge 4p": 1, "the rest": 66}, "shares_of_the_highest_filled_state_percent": {"Ag 4d": 87, "F 2p": 12, "the rest": 1}, "shares_of_the_lowest_empty_state_percent": {"Ge 4s": 24, "F 2p": 7, "the rest": 69}}, "structure": {"cell": {"a": 8.725, "b": 6.574, "c": 7.499, "beta": 112.76}, "sites": [["Ag", "4e", 0, 0.478, 0.25], ["Ge", "4a", 0, 0, 0], ["F", "4e", 0, 0.05, 0.25], ["F", "8f", 0.0641, 0.2564, 0.9979], ["F", "8f", 0.2082, 0.0794, 0.6059]], "relaxed_in": "r²SCAN", "starting_structure": "a calculated one from the Alexandria database"}, "ground_state": {"method": "r²SCAN", "program": "our DFT code", "energy_above_hull_meV_per_atom": 18, "magnetic_order": "none"}, "notes_on_the_results": {"notes": ["The rest of the states lies in shells that aren't named, such as most elements' outer s, or in no orbital, as between the atoms. At the conduction-band bottom it is so large that the named shells are a poor description. Most metals' empty p shells aren't projected on, so their neighbours' counts and shares take in part of that weight.", "The remaining notes are on the crystal's structure and ground state.", "The crystal lies 18 meV per atom above another structure of this formula, one from Alexandria in space group C2/c too but with its atoms arranged differently."]}, "run_times": {"this_property": ["Our DFT code, r²SCAN single point with density of states (14 atoms, 100 k-points, 968-point k-mesh for the density of states): 22 s on 16 vCPUs (AMD EPYC)."]}}